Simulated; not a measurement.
{"kind": "a ferroelectric domain wall's energy and its barrier to moving", "material": "ZrO₂", "phase": "the polar orthorhombic phase (Pca2₁), with its long axis a, its polar and spacer layers of oxygen stacked along b, and its polar axis c. Its non-polar parent is taken as the cubic fluorite", "condition": "a bulk crystal strained across its polar axis, by 0% along a and +3% along b, with c relaxed, as in a film", "wall": "180° wall on (010), with the tetragonal pattern kept and the polar layers shifted by half a cell", "domains": "B is A under the operation (a,−b,−c) about a cation's site of the cubic fluorite. The tetragonal pattern is the oxygen columns' alternating shift along a.", "route": "As the wall moves, each oxygen stays within its own tetrahedron of cations.", "method": "Plane-wave PAW DFT at 0 K, with no applied field and no zero-point energy, in our DFT code, whose builds are named with the runs below. The main method is r²SCAN+rVV10, on whose forces the structures were relaxed. The periodic cell has 132 sites and two walls, and is 57 Å long. Its first two vectors are the single domain's, and its third was free, under that domain's own stress, so that the energies are enthalpies. The two domains were joined at a plane and relaxed, from 1 start. The learned potential PET-MAD then relaxed 15 shaken or shifted copies of one wall, and found no other low form that passed our tests. The step is a climbing elastic band of 7 images, on which one wall moves by 5.21 Å to its next like place, everywhere at once. PET-MAD relaxed 6 starting paths, and DFT 1 of them, with steps that the potential proposed. For those starts and steps, a rough term for long-range electric fields was added to the potential. All that was done again in r²SCAN and PBEsol, each from its own relaxed crystal. The values in LDA and HSE06 are single points on the main method's structures, stretched to each one's own lattice, which tend to agree better than separate relaxations would. Our DFT code's energies are on a 4×4×1 k-mesh through Γ, where the relaxations had it shifted, at a cutoff of 540 eV (510 in HSE06). Its search for lower electronic states was on for each of those points, which were closed shells, without spin. A real wall moves far more easily, by small nuclei and with the help of heat.", "numerical_checks": "In a few early wurtzites and PbTiO₃, VASP's wall energies and barriers on the same structures lay within 3% of these. In 19 walls a search three times as wide changed no energy by over 0.1%, and lowered no barrier by over 3.4 mJ/m² (7%). In short cells of 17 wurtzites and PbTiO₃ the RPA's wall energies lay 3 to 14% over r²SCAN's, and its barriers within 9%. In AgI, CuI and CuBr its energies were 25 to 290% higher, and its barriers up to 41%. In nine fluorites its energies lay within 3%, but for the Pbca wall's, which were about 10 mJ/m² (35 to 71%) lower, and its barriers were up to 54% higher. In longer cells GaN's values moved by under 1%, and the energy and barrier of PbTiO₃'s 90° wall by 1.5 and 11%.", "series": ["The 180° wall on (010), with the tetragonal pattern kept and the polar layers shifted by half a cell, moving so that each oxygen stays within its own tetrahedron of cations, in bulk ZrO₂ that is strained across its polar axis, changing the strain along b"], "lab_check": "No measured wall energy, barrier or binding energy was found for HfO₂ or ZrO₂, so these values are unchecked. Of the first twelve 180° walls calculated in Hf₀.₅Zr₀.₅O₂, the main method's lowest is the one that is locally Pbca, which is the one that has been imaged (PMC8814215). That is a weak test, since earlier calculations agree. A preprint's line scans find more La at two of HfO₂'s walls than in the domains (arXiv:2603.15041), and our mark, set beforehand, was that La paired with a vacancy binds by over 0.05 eV at more than half of the walls. It does so at four of the six that were calculated, one of them by only 0.07 eV, and the other two give no binding, since the vacancy hops. That too is weak, as it tests only a sign, and our rule for telling a hop was settled after those runs.", "wall_energy_mJ_per_m2": {"r²SCAN+rVV10": 228.1, "r²SCAN": 208.6, "PBEsol": 221.0, "LDA": 243.1, "HSE06": 205.3}, "barrier_to_one_step_mJ_per_m2": {"r²SCAN+rVV10": 49.5, "r²SCAN": 52.2, "PBEsol": 54.9, "LDA": 46.9, "HSE06": 61.7}, "agreement": "The methods agree on the sign of the wall's energy, and span 16% of the largest value. The methods agree on the sign of the barrier, and span 24% of the largest value.", "frame": "The wall lies in the xy plane, with the domain A above it and B below, and a step moves it upwards, so that B grows. From the non-polar parent, A's cations are shifted against its anions towards +x, and B's towards −x, and at a 90° wall both towards +z as well. A row is a line of atoms along x.", "in_r²SCAN+rVV10": {"single_domain": {"lattice_Å": {"a": 5.271, "b": 5.212, "c": 5.033}, "tensile_stress_GPa": {"a": 2.9, "b": 10.5, "c": 0.0}, "change_of_polarisation_as_the_wall_passes_by_Berry_phases_µC_per_cm2": 97.5}, "expansion_across_the_wall_pm": 5, "offset_of_A's_cation_lattice_from_B's_along_x_and_y_pm": [-4, 1], "rows_across_the_wall": {"columns": "element, height above the wall (Å), shift along x (Å) from the middle of its four cations in the cubic parent", "rows": ["O -6.5 0.017", "O -6.5 0.018", "O -3.9 0.436", "O -3.9 0.468", "O -1.3 0.043", "O -1.3 -0.043", "O 1.3 -0.043", "O 1.3 0.044", "O 3.9 -0.435", "O 3.9 -0.468", "O 6.5 -0.016", "O 6.5 -0.018"]}, "bonds_and_charges": {"about": "An ion's neighbours are the counter-ions within 1.27 times the mean of its three shortest bonds.", "in_a_domain": {"Zr": {"ions_by_number_of_neighbours": {"7": 4}, "shortest_mean_longest_bond_Å": [2.062, 2.175, 2.284], "least_and_most_Bader_charge": [2.69, 2.69]}, "O": {"least_and_most_Bader_charge": [-1.35, -1.34]}}, "within_2.9_Å_of_the_wall": {"Zr": {"ions_by_number_of_neighbours": {"7": 4, "8": 2}, "shortest_mean_longest_bond_Å": [2.055, 2.209, 2.423], "least_and_most_Bader_charge": [2.69, 2.7]}, "O": {"least_and_most_Bader_charge": [-1.36, -1.34]}}, "the_same_at_the_top_of_the_step": {"Zr": {"ions_by_number_of_neighbours": {"8": 6}, "shortest_mean_longest_bond_Å": [2.066, 2.254, 2.563], "least_and_most_Bader_charge": [2.69, 2.7]}, "O": {"least_and_most_Bader_charge": [-1.36, -1.34]}}}, "step": {"wall's_area_in_the_cell_Å2": 26.5, "images'_energies_meV": [0, 25, 65, 82, 82, 82, 64, 25, 0], "share_of_the_step's_dipole_by_formal_charges": [0.0, 0.12, 0.25, 0.39, 0.49, 0.6, 0.75, 0.88, 1.0], "furthest_move": "O, by 0.70 Å", "order": "The cell's 4 moving rows go one after another.", "field_that_would_tilt_every_image_below_the_start_to_first_order_MV_per_cm": 3.1}}, "in_r²SCAN": {"lattice_Å": {"a": 5.286, "b": 5.224, "c": 5.048}, "tensile_stress_GPa": {"a": 2.6, "b": 10.4, "c": 0.0}, "change_of_polarisation_as_the_wall_passes_by_Berry_phases_µC_per_cm2": 92.8}, "in_PBEsol": {"lattice_Å": {"a": 5.256, "b": 5.202, "c": 5.019}, "tensile_stress_GPa": {"a": 2.8, "b": 10.1, "c": 0.0}, "change_of_polarisation_as_the_wall_passes_by_Berry_phases_µC_per_cm2": 99.2}, "band_edges": {"about": "On the k-mesh, with the potentials lined up in the middles of the domains.", "r²SCAN+rVV10": {"gap_of_a_single_domain_eV": 4.309, "gap_of_the_cell_with_walls_eV": 4.296, "shifts_of_its_valence_and_conduction_edges_eV": [0.02, 0.01]}, "HSE06": {"gap_of_a_single_domain_eV": 5.442, "gap_of_the_cell_with_walls_eV": 5.424, "shifts_of_its_valence_and_conduction_edges_eV": [0.03, 0.01]}}, "structure_in_r²SCAN+rVV10": {"about": "The atoms within 5.5 Å of the plane where the domains were joined, in Å.", "cell": [[5.033, 0.0, 0.0], [0.0, 5.271, 0.0], [-0.001, 0.004, 57.434]], "atoms": ["Zr 0.021 0.133 -5.299", "Zr 2.537 2.497 -5.299", "O 1.737 0.762 -4.212", "O 4.253 1.870 -4.212", "O 1.769 3.386 -3.628", "O 4.286 4.517 -3.627", "Zr 0.065 2.749 -2.558", "Zr 2.582 -0.117 -2.556", "O 1.336 1.544 -1.349", "O 3.852 1.090 -1.348", "O 1.250 4.216 -1.255", "O 3.766 3.689 -1.255", "Zr 0.004 0.042 0.005", "Zr 2.519 2.595 0.003", "O 1.188 1.093 1.357", "O 3.704 1.548 1.356", "O 1.274 3.692 1.264", "O 3.791 4.220 1.263", "Zr -0.059 2.754 2.564", "Zr 2.458 -0.112 2.566", "O 0.787 1.875 4.220", "O 3.303 0.768 4.220", "O 0.755 4.523 3.636", "O 3.271 3.391 3.636", "Zr -0.013 0.140 5.308", "Zr 2.503 2.503 5.307"]}, "run_times": ["r²SCAN+rVV10 relaxation of the unit cell in our DFT code, with starts or steps proposed by the learned potential PET-MAD, and its Berry phases, 2 runs (12 atoms): 42 to 62 s each on 8 vCPUs (AMD EPYC).", "r²SCAN+rVV10 relaxations and elastic bands of a clean wall in our DFT code, with starts or steps proposed by the learned potential PET-MAD and a rough term for long-range fields (132 atoms): 3,919 s on 16 vCPUs (Intel Xeon).", "r²SCAN+rVV10 single points in our DFT code, with a search for lower electronic states (132 atoms): 669 s on 16 vCPUs (AMD EPYC).", "LDA relaxation of the unit cell in our DFT code, with starts or steps proposed by the learned potential PET-MAD, and its Berry phases, 2 runs (12 atoms): 42 to 99 s each on 8 vCPUs (AMD EPYC, AMD EPYC 9755).", "LDA single points in our DFT code, with a search for lower electronic states (132 atoms): 162 s on 16 vCPUs (AMD EPYC).", "HSE06 relaxation of the unit cell in our DFT code, with starts or steps proposed by the learned potential PET-MAD, 2 runs (12 atoms): 51 to 73 s each on 8 vCPUs (AMD EPYC).", "HSE06 single points in our DFT code, with a search for lower electronic states (132 atoms): 4,359 s on 32 vCPUs (Intel Xeon).", "r²SCAN relaxation of the unit cell in our DFT code, with starts or steps proposed by the learned potential PET-MAD, and its Berry phases, 2 runs (12 atoms): 49 to 106 s each on 8 vCPUs (AMD EPYC, Intel Xeon).", "r²SCAN relaxations and elastic bands of a clean wall in our DFT code, with starts or steps proposed by the learned potential PET-MAD and a rough term for long-range fields (132 atoms): 4,505 s on 16 vCPUs (Intel Xeon).", "r²SCAN single points in our DFT code, with a search for lower electronic states (132 atoms): 1,515 s on 16 vCPUs (Intel Xeon).", "PBEsol relaxation of the unit cell in our DFT code, with starts or steps proposed by the learned potential PET-MAD, and its Berry phases, 2 runs (12 atoms): 51 to 66 s each on 8 vCPUs (AMD EPYC).", "PBEsol relaxations and elastic bands of a clean wall in our DFT code, with starts or steps proposed by the learned potential PET-MAD and a rough term for long-range fields (132 atoms): 2,961 s on 16 vCPUs (Intel Xeon 6975P-C).", "PBEsol single points in our DFT code, with a search for lower electronic states (132 atoms): 176 s on 16 vCPUs (AMD EPYC)."]}